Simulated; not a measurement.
{"formula": "YCu7O12", "space_group": "Im-3", "property": "surface energy and band edges", "of": {"face": "(1 1 0)", "terminations": ["2 O, with O at 0.16 Å beneath it as cut", "2 O, with O at 0.87 Å beneath it as cut"]}, "method": {"name": "r²SCAN on a slab, with HSE06 for the band edges that are marked so", "program": "dft", "known_error": "Magnets with a gap are untested, and on ten faces of other crystals ionisation energies were on average 0.8 eV too low in r²SCAN and 0.4 eV off in HSE06, and up to 1.7 and 1.1 too low."}, "notes": ["The slab was started in the crystal's magnetic order, and no other was tried at the face.", "The moments are sizes, for each element's outermost atoms, however deep those lie. Each is within a sphere whose radius is about 0.4 of its atom's shortest bond, so a change in that bond at the face changes the value by that alone.", "The cut breaks 13.5 Cu–O (1.85 to 1.94 Å) and 8.1 Y–O (2.54 Å) bonds per nm², for the two new faces together.", "The slab's two sides differ, so its energy and stress are their means, and any pair of numbers is in the order of the terminations.", "The slab's atoms weren't shaken in DFT, so any distortion that orders the orbitals at the face may have been missed. In our tests with a U on six faces whose ions have a choice of orbitals, shaking lowered two surface energies, by 12 and 23%.", "The slab is bare and stoichiometric. A learned potential (PET-OMat) chose its cut and starting positions, from which r²SCAN relaxed it, with its middle held. A reconstruction may have been missed.", "The remaining notes are on the crystal's structure and ground state.", "r²SCAN can choose the wrong magnetic order, or give one to a crystal that really has none."], "caution": "Some of these results are doubtful; see the notes after them.", "structure": {"cell": {"a": 7.227}, "sites": [["Y", "2a", 0, 0, 0], ["Cu", "6b", 0, 0.5, 0.5], ["Cu", "8c", 0.25, 0.25, 0.25], ["O", "24g", 0, 0.1691, 0.3075]], "relaxed_in": "r²SCAN", "starting_structure": "a calculated one from the Materials Project", "slab": {"atoms": 120, "thickness_A": 15.3, "surface_cell": {"a": 7.23, "b": 10.22, "gamma": 90.0}}}, "values": {"mean_surface_energy_J_per_m2": 1.18, "ionisation_energy_eV": [6.83, 6.92], "electron_affinity_eV": [6.38, 6.47], "ionisation_energy_hse06_eV": [7.95, 7.49], "electron_affinity_hse06_eV": [6.07, 5.61], "mean_tensile_surface_stress_averaged_over_directions_N_per_m": 2.3, "outer_atoms_move_out_from_slab_middle_A": [{"O": 0.0}, {"O": -0.15}], "moment_within_spheres_of_topmost_atoms_μB": [{"Cu": 0.01}, {"Cu": {"least": 0.01, "greatest": 0.63}}], "their_moment_within_spheres_in_the_crystal_μB": [{"Cu": {"least": 0, "greatest": 0.76}}, {"Cu": {"least": 0, "greatest": 0.76}}]}, "ground_state": {"method": "r²SCAN", "program": "dft", "energy_above_hull_meV_per_atom": 24, "magnetic_order": "antiferromagnetic"}, "notes_on_the_results": {"notes": ["Those differ slightly, which adds to the error of any difference between the runs, and can by itself fail a check.", "The slab has a gap of at most 0.2 eV. That may be because its faces have states of their own or charge passes between them, but also because its d or f electrons have filled other orbitals than in the crystal, so all its values are doubtful.", "HSE06 was run on a mesh that is coarse for a slab with no gap, so its band edges are less sure.", "HSE06 changes the step in potential across the face by 0.4 eV, far more than usual, so its band edges are less sure.", "Another cut of this face gives 1.25 J/m², as the mean of its two sides.", "The remaining notes are on the crystal's structure and ground state.", "Without a U, the gap in r²SCAN of a compound with moments on an open d shell can be several times too narrow."]}, "run_times": {"this_property": ["The learned potential PET-OMat, first guess at the structure, which DFT may not use (40 atoms): 10 s on 4 vCPUs (AMD EPYC).", "The learned potential PET-OMat, screening and relaxations of candidate slabs, 5 runs: from 12 s (at most 96 atoms) to 3.2 min (at most 96 atoms, 2 faces) on 16 vCPUs (AMD EPYC), summing to 11 min.", "r²SCAN single point, 23 runs (spin-polarised): from 29 s (40 atoms, 84 k-points) to 40 min (120 atoms, 48 k-points, cell with vacuum) on 16 vCPUs, summing to 3.3 h.", "r²SCAN single point, 8 runs (spin-polarised, cell with vacuum): from 19 min (120 atoms, 48 k-points) to 85 min (240 atoms, 30 k-points) on 32 vCPUs, summing to 5.2 h.", "r²SCAN relaxation in a fixed cell, 14 runs (spin-polarised, cell with vacuum): from 2.9 min (80 atoms, 12 k-points, 5 steps) to 20 min (160 atoms, 6 k-points, 10 steps) on 16 vCPUs (AMD EPYC), summing to 2.7 h.", "r²SCAN relaxation in a fixed cell, 3 runs (12 k-points, spin-polarised, cell with vacuum): from 19 min (160 atoms, 10 steps) to 70 min (240 atoms, 11 steps) on 32 vCPUs, summing to 2.2 h.", "r²SCAN single point with band energies, 4 runs (spin-polarised): from 15 s (40 atoms, 54 k-points, bands at 1 k-point) to 23 min (120 atoms, 48 k-points, bands at 17 k-points, cell with vacuum) on 16 vCPUs (AMD EPYC), summing to 44 min.", "r²SCAN single point with band energies (40 atoms, 3×3×3 k-mesh, bands at 1 k-point, spin-polarised): 19 s on 4 vCPUs (AMD EPYC).", "r²SCAN single point with band energies, 2 runs (240 atoms, 30 k-points, bands at 14 k-points, spin-polarised, cell with vacuum): 60 to 71 min each on 32 vCPUs (Intel Xeon).", "HSE06 single point with band energies (40 atoms, 3×3×3 k-mesh, bands at 3 k-points, spin-polarised): 82 s on 32 vCPUs (AMD EPYC).", "HSE06 single point, 2 runs (80 atoms, 6 k-points, spin-polarised, cell with vacuum): 19 to 25 min each on 16 vCPUs (AMD EPYC).", "HSE06 single point, 2 runs (80 atoms, 9 k-points, spin-polarised, cell with vacuum): 12 min each on 32 vCPUs (AMD EPYC).", "r²SCAN single point, with its SCF unconverged (120 atoms, 12 k-points, spin-polarised, cell with vacuum): 50 min on 16 vCPUs (AMD EPYC).", "r²SCAN single point (120 atoms, 12 k-points, spin-polarised, cell with vacuum): 2.1 h on 32 vCPUs (AMD EPYC).", "Together these used 523 vCPU-hours.", "These runs were for 6 cuts of its faces together."]}}